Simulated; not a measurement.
{"series": "Ce on Al's site in different crystals", "what_changes": "the host, in order of its band gap", "about": "These values are gathered from the members' own records, and the series may have further members that aren't given here. A pair of members is compared in the methods that have both. The methods disagree on it if two put it in opposite orders, each by more than any stated margin, and it's otherwise too close to tell if one is within that margin. Signs are counted likewise. A percentage is null where the mean size is within the margin. Agreement between methods doesn't show that they're right.", "quantities": [{"quantity": "the donor level, at which it stops being positive, in eV below the conduction-band bottom", "methods_and_checks": ["Each member is one guest atom in a supercell at one k-point, corrected for the cell's size, and usually by a larger cell in r²SCAN, which in narrow gaps has four. With VASP its structures were searched for in PBEsol and relaxed in r²SCAN, with rVV10 where that is named. The hybrids HSE06 and DD-RSH-CAM, in our DFT code, start mainly from those and from each other's, and r²SCAN's levels are set against HSE06's band edges, so the three aren't independent. Spin–orbit coupling is left out. Where an element has several sites, members may be on different ones. A value that isn't settled is left out, and the members' own records have further doubts. On 104 measured levels r²SCAN was 14% of the gap off on average, which passed our mark. It missed on 3d metals on a site and in Ge. On 105 measured levels HSE06 was 13% of the gap off on average, which passed our mark. It missed on 3d metals on a site, on interstitials and in Ge. On 98 measured levels DD-RSH-CAM was 16% of the gap off on average, which passed our mark. It missed on 3d metals on a site, on interstitials, in Ge, on single acceptors, on interstitial hydrogen and on 3d metals. The tests of the method as it's run here weren't blind: the calculation, and our rules for which values count, were refined after results on those cases had been seen, though nothing was fitted to them. In earlier blind tests against measurement, all three passed our mark on hydrogen and missed it on single donors, and r²SCAN passed it on 3d metals and missed it on single acceptors. A level in the gap is never negative, so the tally of signs says nothing here."], "members": [{"member": "In3AlAs4 (P-43m)", "note": "None was found in HSE06 and DD-RSH-CAM.", "r²SCAN+rVV10": 0.93}, {"member": "GaAlSb2 (P-4m2)", "note": "None was found in HSE06 and DD-RSH-CAM.", "r²SCAN+rVV10": 0.92}, {"member": "Al2SbAs (P-4m2)", "note": "None was found in HSE06. It isn't settled in DD-RSH-CAM.", "r²SCAN+rVV10": 1.06}, {"member": "Ga7AlAs8 (F-43m)", "note": "None was found in HSE06 and DD-RSH-CAM.", "r²SCAN": 1.17}, {"member": "Al4Sb3As (P-43m)", "note": "It was also given starting structures that our other runs suggested, which other members may have lacked.", "r²SCAN+rVV10": 1.25, "HSE06": 1.38, "DD-RSH-CAM": 1.37}, {"member": "Ga3AlAs4 (P-43m)", "note": "None was found in HSE06 and DD-RSH-CAM.", "r²SCAN": 1.32}, {"member": "GaAlAs2 (P-4m2)", "note": "None was found in HSE06. It isn't settled in DD-RSH-CAM.", "r²SCAN": 1.57}, {"member": "InAl3As4 (P-43m)", "note": "None was found in HSE06 and DD-RSH-CAM.", "r²SCAN": 1.91}, {"member": "Ga3AlP4 (P-43m)", "note": "None was found in HSE06 and DD-RSH-CAM.", "r²SCAN": 1.73}, {"member": "InAlP2 (P-4m2)", "note": "None was found in HSE06 and DD-RSH-CAM.", "r²SCAN": 1.91}, {"member": "AlP (F-43m)", "r²SCAN": 1.54, "HSE06": 1.82, "DD-RSH-CAM": 1.95}, {"member": "GaAl3P4 (P-43m)", "r²SCAN": 1.66, "HSE06": 2.25, "DD-RSH-CAM": 2.35}, {"member": "InAl3P4 (P-43m)", "note": "None was found in HSE06 and DD-RSH-CAM.", "r²SCAN": 1.83}, {"member": "YAl3N4 (Cm)", "note": "It was also given starting structures that our other runs suggested, which other members may have lacked.", "r²SCAN": 1.75, "HSE06": 2.14, "DD-RSH-CAM": 2.17}, {"member": "InAl7N8 (Cm)", "r²SCAN": 1.93, "HSE06": 2.29, "DD-RSH-CAM": 2.37}, {"member": "Al7BN8 (Cm)", "r²SCAN": 2.03, "HSE06": 2.37, "DD-RSH-CAM": 2.62}, {"member": "LaAlO3 (R-3c)", "r²SCAN": 1.0, "HSE06": 1.3, "DD-RSH-CAM": 1.37}, {"member": "GaAl7N8 (Cm)", "r²SCAN": 2.27, "HSE06": 2.67, "DD-RSH-CAM": 2.77}, {"member": "ScAl7N8 (Cm)", "r²SCAN": 2.51, "HSE06": 2.85, "DD-RSH-CAM": 2.92}, {"member": "AlN (P6_3mc)", "r²SCAN": 2.65, "HSE06": 2.99, "DD-RSH-CAM": 3.08}, {"member": "Y3Al5O12 (Ia-3d)", "r²SCAN": 2.27, "HSE06": 2.53, "DD-RSH-CAM": 3.08}, {"member": "MgAl2O4 (Fd-3m)", "r²SCAN": 3.0, "HSE06": 3.35, "DD-RSH-CAM": 4.04}, {"member": "Al2O3 (R-3c)", "r²SCAN": 3.87, "HSE06": 4.27, "DD-RSH-CAM": 4.84}], "agreement": {"margin": 0.05, "all methods": {"on_each_member's_sign": {"agree": 13, "disagree": 0}, "on_each_pair's_order": {"agree": 72, "disagree": 3, "too_close_to_tell": 3}}, "HSE06 against r²SCAN": {"on_each_member's_sign": {"agree": 12, "disagree": 0}, "on_each_pair's_order": {"agree": 63, "disagree": 1, "too_close_to_tell": 2}, "mean_difference": 0.363, "mean_absolute_difference_as_percent_of_the_mean_size": 16.4, "mean_absolute_difference_in_changes_between_members_as_percent_of_their_mean_size": 10.1}, "DD-RSH-CAM against r²SCAN": {"on_each_member's_sign": {"agree": 12, "disagree": 0}, "on_each_pair's_order": {"agree": 61, "disagree": 2, "too_close_to_tell": 3}, "mean_difference": 0.59, "mean_absolute_difference_as_percent_of_the_mean_size": 26.7, "mean_absolute_difference_in_changes_between_members_as_percent_of_their_mean_size": 30.2}}}, {"quantity": "the acceptor level, at which it turns negative, in eV above the valence-band top", "methods_and_checks": ["Each member is one guest atom in a supercell at one k-point, corrected for the cell's size, and usually by a larger cell in r²SCAN, which in narrow gaps has four. With VASP its structures were searched for in PBEsol and relaxed in r²SCAN, with rVV10 where that is named. The hybrids HSE06 and DD-RSH-CAM, in our DFT code, start mainly from those and from each other's, and r²SCAN's levels are set against HSE06's band edges, so the three aren't independent. Spin–orbit coupling is left out. Where an element has several sites, members may be on different ones. A value that isn't settled is left out, and the members' own records have further doubts. On 104 measured levels r²SCAN was 14% of the gap off on average, which passed our mark. It missed on 3d metals on a site and in Ge. On 105 measured levels HSE06 was 13% of the gap off on average, which passed our mark. It missed on 3d metals on a site, on interstitials and in Ge. On 98 measured levels DD-RSH-CAM was 16% of the gap off on average, which passed our mark. It missed on 3d metals on a site, on interstitials, in Ge, on single acceptors, on interstitial hydrogen and on 3d metals. The tests of the method as it's run here weren't blind: the calculation, and our rules for which values count, were refined after results on those cases had been seen, though nothing was fitted to them. In earlier blind tests against measurement, all three passed our mark on hydrogen and missed it on single donors, and r²SCAN passed it on 3d metals and missed it on single acceptors. A level in the gap is never negative, so the tally of signs says nothing here."], "members": [{"member": "In3AlAs4 (P-43m)", "note": "None was found in each method."}, {"member": "GaAlSb2 (P-4m2)", "note": "None was found in each method."}, {"member": "Al2SbAs (P-4m2)", "note": "None was found in r²SCAN+rVV10 and HSE06. It isn't settled in DD-RSH-CAM."}, {"member": "Ga7AlAs8 (F-43m)", "note": "None was found in each method."}, {"member": "Al4Sb3As (P-43m)", "note": "None was found in each method. It was also given starting structures that our other runs suggested, which other members may have lacked."}, {"member": "Ga3AlAs4 (P-43m)", "note": "None was found in each method."}, {"member": "GaAlAs2 (P-4m2)", "note": "None was found in r²SCAN and HSE06. It isn't settled in DD-RSH-CAM."}, {"member": "InAl3As4 (P-43m)", "note": "None was found in each method."}, {"member": "Ga3AlP4 (P-43m)", "note": "None was found in each method."}, {"member": "InAlP2 (P-4m2)", "note": "None was found in each method."}, {"member": "AlP (F-43m)", "note": "None was found in each method."}, {"member": "GaAl3P4 (P-43m)", "note": "None was found in each method."}, {"member": "InAl3P4 (P-43m)", "note": "None was found in each method."}, {"member": "YAl3N4 (Cm)", "note": "None was found in HSE06 and DD-RSH-CAM. It was also given starting structures that our other runs suggested, which other members may have lacked.", "r²SCAN": 3.66}, {"member": "InAl7N8 (Cm)", "note": "None was found in each method."}, {"member": "Al7BN8 (Cm)", "r²SCAN": 4.48, "HSE06": 4.43, "DD-RSH-CAM": 4.98}, {"member": "LaAlO3 (R-3c)", "note": "None is counted, though there may be one, in each method."}, {"member": "GaAl7N8 (Cm)", "note": "None was found in HSE06 and DD-RSH-CAM.", "r²SCAN": 5.21}, {"member": "ScAl7N8 (Cm)", "r²SCAN": 4.91, "HSE06": 5.06, "DD-RSH-CAM": 5.67}, {"member": "AlN (P6_3mc)", "note": "None was found in HSE06 and DD-RSH-CAM.", "r²SCAN": 5.45}, {"member": "Y3Al5O12 (Ia-3d)", "note": "None was found in r²SCAN.", "HSE06": 6.18, "DD-RSH-CAM": 7.44}, {"member": "MgAl2O4 (Fd-3m)", "r²SCAN": 7.17, "HSE06": 7.09, "DD-RSH-CAM": 8.52}, {"member": "Al2O3 (R-3c)", "note": "None was found in r²SCAN. None is counted, though there may be one, in HSE06 and DD-RSH-CAM."}], "agreement": {"margin": 0.05, "all methods": {"on_each_member's_sign": {"agree": 4, "disagree": 0}, "on_each_pair's_order": {"agree": 6, "disagree": 0}}, "HSE06 against r²SCAN": {"on_each_member's_sign": {"agree": 3, "disagree": 0}, "on_each_pair's_order": {"agree": 3, "disagree": 0}, "mean_difference": 0.00667, "mean_absolute_difference_as_percent_of_the_mean_size": 1.7, "mean_absolute_difference_in_changes_between_members_as_percent_of_their_mean_size": 8.6}, "DD-RSH-CAM against r²SCAN": {"on_each_member's_sign": {"agree": 3, "disagree": 0}, "on_each_pair's_order": {"agree": 3, "disagree": 0}, "mean_difference": 0.87, "mean_absolute_difference_as_percent_of_the_mean_size": 15.8, "mean_absolute_difference_in_changes_between_members_as_percent_of_their_mean_size": 31.6}}}, {"quantity": "formation energy from the elements at 0 K, with the Fermi level in mid-gap, in eV", "methods_and_checks": ["The guest comes from its element at 0 K, and any atom that it replaces returns to its own, so no compound limits their chemical potentials. The Fermi level is in the middle of HSE06's gap, and each method has its own lowest charge there. The elements have r²SCAN's structures and magnetic orders in each method, but for weak moments and moves worth under 0.05 eV, and any change that r²SCAN found in a larger supercell is added in each. Unless it's noted otherwise, the r²SCAN and rev-vdW-DF2 values are VASP's, shifted by our DFT code's difference from it on single points in r²SCAN. The HSE06 value comes from the same code and supercells as its levels, with no dispersion forces. The rev-vdW-DF2 value comes from single points in VASP on r²SCAN's structures and spins, at each charge within 0.5 eV of the lowest in r²SCAN. HSE06's and rev-vdW-DF2's formation energies haven't been checked against measurements."], "members": [{"member": "In3AlAs4 (P-43m)", "note": "The charge in mid-gap is 0 in r²SCAN+rVV10, 0 in HSE06, +1 in rev-vdW-DF2. HSE06's value rests on elemental Ce, and a hybrid is poorly suited to a metal with partly filled d bands.", "r²SCAN+rVV10": -0.23, "HSE06": -1.03, "rev-vdW-DF2": 0.45}, {"member": "GaAlSb2 (P-4m2)", "note": "The charge in mid-gap is 0 in r²SCAN+rVV10, 0 in HSE06, +1 in rev-vdW-DF2. HSE06's value rests on elemental Ce, and a hybrid is poorly suited to a metal with partly filled d bands.", "r²SCAN+rVV10": 0.33, "HSE06": -0.38, "rev-vdW-DF2": 0.66}, {"member": "Al2SbAs (P-4m2)", "note": "The charge in mid-gap is 0 in r²SCAN+rVV10, 0 in HSE06, +1 in rev-vdW-DF2. HSE06's value rests on elemental Ce, and a hybrid is poorly suited to a metal with partly filled d bands.", "r²SCAN+rVV10": 0.06, "HSE06": -0.7, "rev-vdW-DF2": 0.69}, {"member": "Ga7AlAs8 (F-43m)", "note": "HSE06's value rests on elemental Ce, and a hybrid is poorly suited to a metal with partly filled d bands.", "r²SCAN": 0.6, "HSE06": -0.11, "rev-vdW-DF2": 1.04}, {"member": "Al4Sb3As (P-43m)", "note": "HSE06's value rests on elemental Ce, and a hybrid is poorly suited to a metal with partly filled d bands. It was also given starting structures that our other runs suggested, which other members may have lacked.", "r²SCAN+rVV10": 0.12, "HSE06": -0.65, "rev-vdW-DF2": 0.68}, {"member": "Ga3AlAs4 (P-43m)", "note": "HSE06's value rests on elemental Ce, and a hybrid is poorly suited to a metal with partly filled d bands.", "r²SCAN": 0.63, "HSE06": -0.11, "rev-vdW-DF2": 1.15}, {"member": "GaAlAs2 (P-4m2)", "note": "HSE06's value rests on elemental Ce, and a hybrid is poorly suited to a metal with partly filled d bands.", "r²SCAN": 0.53, "HSE06": -0.23, "rev-vdW-DF2": 1.29}, {"member": "InAl3As4 (P-43m)", "note": "HSE06's value rests on elemental Ce, and a hybrid is poorly suited to a metal with partly filled d bands.", "r²SCAN": 0.05, "HSE06": -0.72, "rev-vdW-DF2": 0.87}, {"member": "Ga3AlP4 (P-43m)", "note": "HSE06's value rests on elemental Ce, and a hybrid is poorly suited to a metal with partly filled d bands.", "r²SCAN": 1.1, "HSE06": 0.31, "rev-vdW-DF2": 1.75}, {"member": "InAlP2 (P-4m2)", "note": "HSE06's value rests on elemental Ce, and a hybrid is poorly suited to a metal with partly filled d bands.", "r²SCAN": 0.08, "HSE06": -0.76, "rev-vdW-DF2": 0.8}, {"member": "AlP (F-43m)", "note": "HSE06's value rests on elemental Ce, and a hybrid is poorly suited to a metal with partly filled d bands.", "r²SCAN": 0.64, "HSE06": -0.14, "rev-vdW-DF2": 1.19}, {"member": "GaAl3P4 (P-43m)", "note": "HSE06's value rests on elemental Ce, and a hybrid is poorly suited to a metal with partly filled d bands.", "r²SCAN": 0.83, "HSE06": 0.01, "rev-vdW-DF2": 1.49}, {"member": "InAl3P4 (P-43m)", "note": "HSE06's value rests on elemental Ce, and a hybrid is poorly suited to a metal with partly filled d bands.", "r²SCAN": 0.34, "HSE06": -0.5, "rev-vdW-DF2": 1.03}, {"member": "YAl3N4 (Cm)", "note": "The charge in mid-gap is +1 in r²SCAN, 0 in HSE06, +1 in rev-vdW-DF2. HSE06's value rests on elemental Ce, and a hybrid is poorly suited to a metal with partly filled d bands. It was also given starting structures that our other runs suggested, which other members may have lacked.", "r²SCAN": 0.42, "HSE06": -0.3, "rev-vdW-DF2": 0.77}, {"member": "InAl7N8 (Cm)", "note": "The charge in mid-gap is +1 in r²SCAN, 0 in HSE06, +1 in rev-vdW-DF2. HSE06's value rests on elemental Ce, and a hybrid is poorly suited to a metal with partly filled d bands.", "r²SCAN": 1.88, "HSE06": 1.37, "rev-vdW-DF2": 2.19}, {"member": "Al7BN8 (Cm)", "note": "HSE06's value rests on elemental Ce, and a hybrid is poorly suited to a metal with partly filled d bands.", "r²SCAN": 2.18, "HSE06": 1.66, "rev-vdW-DF2": 2.52}, {"member": "LaAlO3 (R-3c)", "note": "HSE06's value rests on elemental Ce, and a hybrid is poorly suited to a metal with partly filled d bands.", "r²SCAN": 2.72, "HSE06": 1.98, "rev-vdW-DF2": 2.89}, {"member": "GaAl7N8 (Cm)", "note": "The charge in mid-gap is +1 in r²SCAN, 0 in HSE06, +1 in rev-vdW-DF2. HSE06's value rests on elemental Ce, and a hybrid is poorly suited to a metal with partly filled d bands.", "r²SCAN": 2.72, "HSE06": 2.15, "rev-vdW-DF2": 2.98}, {"member": "ScAl7N8 (Cm)", "note": "The charge in mid-gap is +1 in r²SCAN, 0 in HSE06, +1 in rev-vdW-DF2. HSE06's value rests on elemental Ce, and a hybrid is poorly suited to a metal with partly filled d bands.", "r²SCAN": 1.84, "HSE06": 1.18, "rev-vdW-DF2": 2.13}, {"member": "AlN (P6_3mc)", "note": "The charge in mid-gap is +1 in r²SCAN, 0 in HSE06, +1 in rev-vdW-DF2. HSE06's value rests on elemental Ce, and a hybrid is poorly suited to a metal with partly filled d bands.", "r²SCAN": 2.88, "HSE06": 2.16, "rev-vdW-DF2": 3.13}, {"member": "Y3Al5O12 (Ia-3d)", "note": "HSE06's value rests on elemental Ce, and a hybrid is poorly suited to a metal with partly filled d bands.", "r²SCAN": 0.71, "HSE06": 0.1, "rev-vdW-DF2": 0.91}, {"member": "MgAl2O4 (Fd-3m)", "note": "HSE06's value rests on elemental Ce, and a hybrid is poorly suited to a metal with partly filled d bands.", "r²SCAN": 2.21, "HSE06": 1.7, "rev-vdW-DF2": 2.4}, {"member": "Al2O3 (R-3c)", "note": "The charge in mid-gap is +1 in r²SCAN, 0 in HSE06, +1 in rev-vdW-DF2. HSE06's value rests on elemental Ce, and a hybrid is poorly suited to a metal with partly filled d bands.", "r²SCAN": 2.98, "HSE06": 2.21, "rev-vdW-DF2": 3.2}], "agreement": {"margin": 0.1, "all methods": {"on_each_member's_sign": {"agree": 9, "disagree": 12, "too_close_to_tell": 2}, "on_each_pair's_order": {"agree": 215, "disagree": 12, "too_close_to_tell": 26}}, "rev-vdW-DF2 against HSE06": {"on_each_member's_sign": {"agree": 9, "disagree": 12, "too_close_to_tell": 2}, "on_each_pair's_order": {"agree": 215, "disagree": 12, "too_close_to_tell": 26}, "mean_difference": 1.17, "mean_absolute_difference_as_percent_of_the_mean_size": 132.0, "mean_absolute_difference_in_changes_between_members_as_percent_of_their_mean_size": 27.1}, "r²SCAN against HSE06": {"on_each_member's_sign": {"agree": 9, "disagree": 6, "too_close_to_tell": 4}, "on_each_pair's_order": {"agree": 153, "disagree": 0, "too_close_to_tell": 18}, "mean_difference": 0.704, "mean_absolute_difference_as_percent_of_the_mean_size": 75.6, "mean_absolute_difference_in_changes_between_members_as_percent_of_their_mean_size": 10.0}, "r²SCAN+rVV10 against HSE06": {"on_each_member's_sign": {"agree": 1, "disagree": 2, "too_close_to_tell": 1}, "on_each_pair's_order": {"agree": 5, "disagree": 0, "too_close_to_tell": 1}, "mean_difference": 0.76, "mean_absolute_difference_as_percent_of_the_mean_size": 110.1, "mean_absolute_difference_in_changes_between_members_as_percent_of_their_mean_size": 14.0}}}]}